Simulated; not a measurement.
{"formula": "Pr2Ta2O7Cl2", "space_group": "C2/m", "property": "electronic permittivity and Born charges", "method": {"name": "HSE06 perturbation theory, with the ions held, on the structure from r²SCAN", "program": "our DFT code", "known_error": "In our tests of HSE06 on 19 crystals without moments, the electronic permittivity was typically 2% from the measured one, and at worst 35% too low, but no tested crystal had 4f in the core."}, "notes": ["The indices and the reflectance, at normal incidence, hold well below the gap and above the vibrations, and the polarisability is by Clausius and Mossotti's relation. A single permittivity is a mean over directions, and the single index and the reflectance follow from the mean electronic permittivity. The principal indices are listed lowest first, and the birefringence is their spread.", "Tensors have x along a and y in the plane of a and b, and a Born tensor is that of the atom at its site's listed position, with a row for each direction of the field. An element's sites are numbered in the structure's order.", "The structure's stability wasn't tested in HSE06.", "The values leave out spin–orbit coupling.", "The remaining notes are on the crystal's structure and ground state.", "Pr is calculated as trivalent, with its 4f electrons held in the core, so their moment and levels are left out. Its PAW file is pslibrary's, regenerated with an added f projector that was set by agreement with VASP.", "Pr's filled 4f level can really lie above the anions' bands, and narrow the gap greatly.", "The gap in r²SCAN is usually too narrow, unless a real 4f level lies inside it.", "The ground state's values with spin–orbit coupling are our DFT code's without it, plus the changes that VASP finds in r²SCAN, since our DFT code can't add it with our PAW files that hold 4f electrons in the core."], "values": {"electronic_permittivity": 4.27, "refractive_index": 2.07, "principal_refractive_indices": [2.036, 2.069, 2.097], "birefringence": 0.061, "reflectance_below_the_gap": 0.121, "electronic_polarisability_Å3_per_formula_unit": 24.1, "electronic_permittivity_tensor": [[4.16, 0, -0.05], [0, 4.4, 0], [-0.05, 0, 4.26]], "born_charges_e": [{"site": "Pr", "mean": 4.02, "tensor": [[4.09, 0, 0.12], [0, 4.01, 0], [0.11, 0, 3.97]]}, {"site": "Ta", "mean": 6.95, "tensor": [[6.33, 0, -0.57], [0, 7.86, 0], [-0.44, 0, 6.66]]}, {"site": "O1", "mean": -2.98, "tensor": [[-1.2, 0, 0.96], [0, -1.23, 0], [0.88, 0, -6.51]]}, {"site": "O2", "mean": -2.61, "tensor": [[-3.7, 0, 0.66], [0, -2.0, 0], [0.6, 0, -2.12]]}, {"site": "O3", "mean": -2.65, "tensor": [[-3.75, 0, -0.42], [0, -2.21, 0], [-0.42, 0, -1.98]]}, {"site": "O4", "mean": -3.0, "tensor": [[-1.47, 0, -0.17], [0, -5.85, 0], [-0.25, 0, -1.68]]}, {"site": "Cl", "mean": -1.23, "tensor": [[-0.89, 0, -0.1], [0, -1.19, 0], [-0.04, 0, -1.59]]}]}, "structure": {"cell": {"a": 15.475, "b": 3.936, "c": 6.938, "beta": 113.48}, "sites": [["Pr", "4i", 0.3093, 0, 0.3353], ["Ta", "4i", 0.0342, 0, 0.2967], ["O", "2a", 0, 0, 0], ["O", "4i", 0.0802, 0, 0.6518], ["O", "4i", 0.1729, 0, 0.4278], ["O", "4i", 0.4565, 0, 0.6665], ["Cl", "4i", 0.3224, 0, 0.9326]], "relaxed_in": "r²SCAN", "starting_structure": "a calculated one from the Materials Project"}, "ground_state": {"method": "r²SCAN", "program": "our DFT code", "energy_above_hull_meV_per_atom": 0, "magnetic_order_without_4f_moments": "none"}, "notes_on_the_results": {"notes": ["The field's first k-mesh was too coarse, so HSE06's response is from a finer one."]}, "run_times": {"this_property": ["Our DFT code, HSE06 single point (13 atoms, 15 k-points): 27 s on 16 vCPUs (AMD EPYC).", "Our DFT code, HSE06 DFPT permittivity and Born charges with their ground state, 2 runs (13 atoms): 2.8 min (15 k-points) and 8.8 min (48 k-points) on 16 vCPUs (AMD EPYC).", "Together these used 3.2 vCPU-hours."]}}